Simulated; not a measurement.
{"formula": "TaV3Ru6", "space_group": "P2_1/m", "property": "Bader charges", "method": {"name": "r²SCAN, with Bader's analysis of the density", "program": "our DFT code", "known_error": "In our tests on over 100 crystals, our DFT code's and VASP's mean charges of an element differed by 0.01 e in the median, and by about 0.3 e at most, in perchlorates, where our DFT code's match a calculation with all the electrons."}, "notes": ["Sites are numbered by element in the order of the structure's list, and are given only where an element's atoms differ by 0.05 e or more.", "A Bader charge is not an oxidation state: in a salt it's usually smaller, and in an alloy it also counts how the atoms share the space.", "Our own script averages the atoms' charges, and gives any maximum of the density on a bond between two like atoms of a non-metal or metalloid to those atoms.", "Electrons between the atoms, as in an electride, count as an atom's unless the density has a maximum there.", "The values leave out spin–orbit coupling."], "values": {"mean_charges_e": {"Ta": 1.3, "V": 1.16, "Ru": -0.8}, "charges_of_unlike_sites_e": {"Ru1": -0.83, "Ru2": -0.93, "Ru3": -0.87, "Ru4": -0.96, "Ru5": -0.45, "Ru6": -0.73}, "mean_basin_volumes_Å3": {"Ta": 13.5, "V": 8.9, "Ru": 16.5}}, "structure": {"cell": {"a": 7.781, "b": 4.077, "c": 8.863, "beta": 97.71}, "sites": [["Ta", "2e", 0.0532, 0.25, 0.3861], ["V", "2e", 0.2442, 0.25, 0.0461], ["V", "2e", 0.4417, 0.25, 0.6049], ["V", "2e", 0.6518, 0.25, 0.1772], ["Ru", "2e", 0.1882, 0.25, 0.7381], ["Ru", "2e", 0.3844, 0.25, 0.3185], ["Ru", "2e", 0.5429, 0.25, 0.8964], ["Ru", "2e", 0.7327, 0.25, 0.4819], ["Ru", "2e", 0.854, 0.25, 0.7784], ["Ru", "2e", 0.9257, 0.25, 0.0784]], "relaxed_in": "r²SCAN", "starting_structure": "a calculated one from the Alexandria database"}, "ground_state": {"method": "r²SCAN", "program": "our DFT code", "energy_above_hull_meV_per_atom": 43, "magnetic_order": "none"}, "run_times": {"this_property": ["Our DFT code, r²SCAN single point with Bader charges (20 atoms, 320 k-points): 74 s on 16 vCPUs (Intel Xeon)."]}}